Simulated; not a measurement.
{"formula": "Bi3Cu2Sb3O14", "space_group": "C2/m", "property": "altermagnetism and spin splitting", "method": {"name": "r²SCAN+U (U = 3 eV on Cu)", "program": "dft", "known_error": "Its classing of a given order agreed with a second analysis for all 137 antiferromagnets in our tests, so it is as sure as the calculated order and structure."}, "notes": ["In the calculated order, spins are parallel out to 5.19 Å, and opposed in all of the Cu1–Cu2 pairs at 5.21 Å and in none of the Cu1–Cu1 pairs at 7.16 Å. An element's sites are numbered as they come in the structure. The real crystal's pattern can be another.", "The values leave out spin–orbit coupling.", "The remaining notes are on the crystal's structure and ground state.", "In our tests on ten oxides and oxychlorides of divalent Cu, the gap in r²SCAN with a U missed measured ones by 0.4 eV on average, and was from 1.0 too narrow to 0.4 too wide.", "r²SCAN+U can choose the wrong magnetic order, or give one to a crystal that really has none.", "Where Cu is beyond divalent, the gap and the moments can be false: r²SCAN with a U gave both to LaCuO₃, whose films are paramagnetic metals (Wang et al., arXiv:2504.07369, 2025).", "With a U, an order of the d orbitals can distort a crystal far more than it really does."], "structure": {"cell": {"a": 12.485, "b": 7.504, "c": 7.159, "beta": 123.51}, "sites": [["Bi", "2a", 0, 0, 0], ["Bi", "4f", 0.25, 0.25, 0.5], ["Cu", "2b", 0, 0.5, 0], ["Cu", "2c", 0, 0, 0.5], ["Sb", "2d", 0, 0.5, 0.5], ["Sb", "4e", 0.25, 0.25, 0], ["O", "4i", 0.1099, 0, 0.3969], ["O", "4i", 0.1815, 0, 0.9089], ["O", "4i", 0.4189, 0, 0.6704], ["O", "8j", 0.1232, 0.307, 0.6779], ["O", "8j", 0.1281, 0.2758, 0.0858]], "relaxed_in": "r²SCAN+U (U = 3 eV on Cu)", "starting_structure": "a calculated one from the Materials Project"}, "values": {"is_altermagnet": false, "largest_spin_moment_within_a_sphere_μB": 0.76}, "ground_state": {"method": "r²SCAN+U", "program": "dft", "energy_above_hull_meV_per_atom": 45, "magnetic_order": "antiferromagnetic"}, "notes_on_the_results": {"notes": ["It isn't an altermagnet, since a translation takes one spin's atoms to the other's, which makes the two spins' bands the same at every k-point. None of the orders that were searched is one.", "The remaining notes are on the crystal's structure and ground state.", "The crystal's relaxation began in space group R-3m with 22 atoms in the primitive cell, and didn't keep that symmetry."]}}